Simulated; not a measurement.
{"material": "rutile TiO₂ with 2 Sc for Ti and 1 O vacancy in 16 formula units, in the lowest arrangement found, stress-free", "wanted": "its permittivity, soft modes and gap, as a capacitor's dielectric", "series": ["rutile TiO₂ with 2 M for Ti and 1 O vacancy in 16 formula units, in the lowest arrangement found, stress-free: M changes", "rutile TiO₂ with n times 2 Sc for Ti and 1 O vacancy, in the lowest arrangement found, stress-free: the share changes", "rutile TiO₂ with 2 Sc for Ti in 16 formula units, made neutral, in the lowest arrangement found, stress-free: what makes it neutral changes"], "method": "Plane-wave PAW DFT in VASP 6.6.1 (a patched build, r10), at 0 K and without spin, in a neutral periodic cell, Ti₁₄Sc₂O₃₁. It has a cutoff of 600 eV, mostly the GW potentials, a correction for Pulay stress, and 8 k-points, moved a quarter of a step off Γ. The learned potential PET-MAD relaxed all 44 distinct arrangements of the added and missing atoms. It then searched for distortions from 218 shaken starts, and PBEsol relaxed its lowest 6 minima and went on from the lowest. The arrangements had two searches, of which the second and longer favoured symmetric ones, and replaced the first only if PBEsol put it 3 meV per formula unit lower. As the cell repeats, its added Sc atoms form endless rows of sites under 4.7 Å apart. Each functional relaxed the atoms and the lattice itself, and went on downhill wherever a vibration at Γ was unstable, alone or with a strain, whose stiffness was taken from the learned potential. So only distortions with this cell's period were tried. Force constants are by central differences: along all 138 directions in PBEsol, and along the soft and polar ones (21 in r²SCAN+rVV10 and 26 in the LDA) in the others, with PBEsol's between the rest. Optical permittivities and Born charges are by perturbation theory, which VASP doesn't have for meta-GGAs. So each permittivity that is labelled r²SCAN+rVV10 has that functional's structure and forces, but PBEsol's optical part and Born charges on that structure. For fields of 1 MV/cm, the atoms are relaxed at fixed strain under the field's forces on their zero-field Born charges, with the symmetry that the field leaves. Gaps are on a finer mesh through Γ. A hybrid's is for the r²SCAN+rVV10 structure, as PBEsol's gap there plus the hybrid's change from it on a coarse mesh. The dielectric-dependent hybrid is PBE0 with its share of exact exchange set to 1 over PBEsol's mean optical permittivity there.", "definitions": "Permittivities are relative and at fixed strain, for one domain with classical ions at 0 K, and have no part from moving walls, hopping defects or carriers. a, b and c are the conventional axes of the ideal rutile structure, as this cell deforms them. Where it shears them, values along a, b and c are along the three perpendicular directions that lie nearest to them. A mean is a third of the trace. A numerical range is for every force constant being 0.1 eV/Å² stiffer or softer, and a permittivity is given as over a value where a direction that carries a dipole is too flat to resolve. The permittivity between two fields is the change in electric displacement over the change in field, each applied to the relaxed cell. An axis's soft mode is the lowest transverse vibration that gives at least a tenth of the ions' permittivity along it, or else the one that gives most. Where several give about a tenth, a slight change in the forces can change which that is. A negative frequency is an imaginary one. A polar distortion is one that allows a polarisation which the ions on their ideal sites wouldn't, and may be only a dopant's off-centring. Shifts are from the nearest ideal sites, less the anions' mean shift. Their polarisation has no part from the electrons, and includes that of the atoms that move around a dopant or vacancy, which isn't ferroelectricity. Space groups hold within 0.012 Å, and coordinations are Hoppe's effective ones. A cell's framework is the bonds of the cations on Ti's sites, up to 1.3 times each one's mean length. The cell counts as its phase while it keeps most of the ideal framework's bonds, gains few others, and keeps roughly its shape, so it may be tilted, distorted, or rebuilt around a dopant.", "known_errors": ["Against measurements, where the first method is judged by marks that were set beforehand. In these checks alone, a cell with any polar distortion counts as having a 1/ε of 0, since none of the measured crystals is ferroelectric.", "1/ε of rutile, anatase, SnO₂ and GeO₂ at room temperature, in r²SCAN+rVV10, PBEsol and the LDA: 7 values are off by a mean 27%, 31% and 21%, or with signs −23%, −31% and −19% (mark 20%). That misses.", "1/ε of rutile, titanates and BaZrO₃ under 50 K, in r²SCAN+rVV10, PBEsol and the LDA: 6 values are off by a mean 32%, 49% and 31%, or with signs −27%, −49% and −2.7% (mark 20%). That misses.", "1/ε between undoped oxides or their axes, in r²SCAN+rVV10, PBEsol and the LDA: 20 changes are off by 23%, 24% and 26% of their mean size (mark 50%); the sign is right in 20, 20 and 20 of 20 (mark 80%). That passes. Scored again afterwards, with each polar cell's own permittivity: 20 changes are off by 24%, 26% and 26% of their mean size; the sign is right in 20, 19 and 20 of 20.", "1/ε with doping or alloying, in rutile, perovskites and MgO, where Al in rutile has only a sign, in r²SCAN+rVV10, PBEsol and the LDA: 7 changes are off by 132%, 122% and 136% of their mean size (mark 50%); the sign is right in 8, 5 and 7 of 10 (mark 80%). That misses. Scored again afterwards, with each polar cell's own permittivity: 7 changes are off by 62%, 72% and 63% of their mean size; the sign is right in 8, 6 and 7 of 10.", "SrTiO₃'s permittivity between ±1 MV/cm at room temperature, from a fit that is probably extrapolated, and which of two directions in rutile a field lowers more, in r²SCAN+rVV10, PBEsol and the LDA: 1 value is off by 39%, 54% and 17%, or with signs 39%, 54% and 17% (mark 30%); the sign is right in 1, 1 and 1 of 1 (mark 100%). That misses.", "Undoped oxides' soft modes at room temperature, in r²SCAN+rVV10, PBEsol and the LDA: 11 values are off by a mean 17%, 27% and 15%, or with signs −14%, −27% and −9% (mark 15%). That misses.", "Undoped oxides' lattice constants at room temperature, in r²SCAN+rVV10, PBEsol and the LDA: 12 values are off by a mean 0.2%, 0.3% and 1.2%, or with signs −0.2%, −0.3% and −1.2% (mark 0.5%). That passes.", "Undoped oxides' optical permittivity, which for the first method is PBEsol's on its structure, in r²SCAN+rVV10, PBEsol and the LDA: 7 values are off by a mean 15%, 16% and 15%, or with signs 15%, 16% and 15% (mark 10%). That misses.", "Undoped oxides' gaps, mostly optical ones, in HSE06, the dielectric-dependent hybrid, r²SCAN+rVV10, PBEsol and the LDA: 18 values are off by a mean 8%, 6%, 29%, 42% and 40%, or with signs −2.6%, 3.0%, −29%, −42% and −40% (mark 10%); 11 changes are off by 38%, 20%, 38%, 48% and 43% of their mean size (mark 50%); the sign is right in 10, 11, 10, 9 and 10 of 11 (mark 80%). That passes.", "Undoped rutile TiO₂ is much too soft here. Its permittivity in r²SCAN+rVV10 is about 270 along a and 440 along c, against a measured 90 and 167 at room temperature, and 115 and 251 at 4 K (Samara and Peercy). So it probably turns polar too readily with strain or dopants. In PBEsol even the stress-free crystal distorts, by its vibration at (½, ½, ¼), which the real one doesn't.", "A ferroelectric cell's permittivity is that of one frozen domain. So a dopant or strain that makes it more polar can lower it here, and yet raise it at room temperature, by bringing the Curie point nearer. No such permittivity has a check against measurements.", "A finer k-mesh moved a soft mode's force constant by up to 0.1 eV/Å² in rutile, anatase and SrTiO₃, which is about 3% of a permittivity of 100, and 30% of one of 1,000. Equivalent axes can differ by as much. Four cases were repeated whole on finer meshes, which moved their gaps by under 1%.", "In the first 63 repeats in Quantum ESPRESSO, with other potentials, PBEsol's 1/ε differed by a median 3%. Soft crystals differed more: KTaO₃'s permittivity was about 330 here and 2,500 there, and BaO's 109 and 75.", "A doped cell is one arrangement, and not an average over them. So the arrangement, and the cell's shape, can decide the sign of a change, and of a trend with the share.", "The learned potential slightly favours polar forms. Of the first 135 cells that were searched again from another seed, two ended lower, by 1 and 4 meV per formula unit. "], "doubts": ["Some of these results are doubtful; see the notes after them."], "static_permittivity_along_a_b_c": {"PBEsol": [75.0, 75.8, 354]}, "mean_static_permittivity": {"PBEsol": 168}, "principal_static_permittivities": {"PBEsol": [37.7, 105, 361]}, "optical_permittivity_along_a_b_c": {"PBEsol": [6.37, 6.36, 7.47]}, "along c (the most polarisable axis in PBEsol)": {"static_permittivity's_numerical_range": {"PBEsol": [277, 520]}, "permittivity_between_fields_of_±1_MV_per_cm": {"PBEsol": 252}, "polarisation_gained_in_each_field_uC_per_cm2": {"PBEsol": [26.14, 18.37]}, "energy_stored_in_each_field_J_per_cm3": {"PBEsol": [10.46, 8.04]}}, "soft_mode_along_a_b_c_per_cm": {"PBEsol": [117, 117, 41]}, "its_share_of_the_ions'_permittivity": {"PBEsol": [0.11, 0.11, 0.74]}, "the_cell's_lowest_and_highest_optical_vibration_per_cm": {"PBEsol": [41, 832]}, "gap_eV": {"PBEsol": 2.08, "HSE06": 3.65, "dielectric-dependent hybrid": 3.42}, "dielectric-dependent_hybrid's_share_of_exact_exchange": 0.147, "space_group": {"r²SCAN+rVV10": "P1, whose arrangement is itself polar", "PBEsol": "P1, whose arrangement is itself polar", "LDA": "P1, whose arrangement is itself polar"}, "a_b_c_A": {"PBEsol": [4.616, 4.625, 2.988]}, "angles_deg": {"PBEsol": [90.1, 89.9, 92.0]}, "volume_per_formula_unit_A3": {"PBEsol": 31.88}, "mean_polar_shift_of_Ti_along_a_b_c_A": {"PBEsol": [-0.041, 0.041, -0.013]}, "polarisation_of_the_ions'_shifts_by_formal_charges_uC_per_cm2": {"PBEsol": 9.7}, "changes": {"from": "rutile TiO₂, stress-free", "1000 over the mean static permittivity": {"PBEsol": 3.8, "methods_agree_on_the_sign": "yes"}, "the permittivity between fields of ±1 MV/cm along the most polarisable axis": {"PBEsol": -163.0, "methods_agree_on_the_sign": "yes"}, "the gap, in eV": {"PBEsol": 0.21, "HSE06": 0.25, "dielectric-dependent hybrid": 0.42, "methods_agree_on_the_sign": "yes"}}, "notes_on_the_results": {"doubts": ["In r²SCAN+rVV10, PBEsol and the LDA a vibration that carries a dipole is so soft that the static permittivity along c (the most polarisable axis in PBEsol) is uncertain by more than 20%.", "In r²SCAN+rVV10, PBEsol and the LDA the cell is polar, so its permittivity may be a frozen ferroelectric's, and far from that at room temperature."]}, "run_times": ["a search with the learned potential PET-MAD, 4 runs (47 atoms): 171 to 501 s each on 16 vCPUs (AMD EPYC, Intel Xeon).", "a search with the learned potential PET-MAD, 4 runs (47 atoms): 399 to 545 s each on 32 vCPUs (AMD EPYC).", "PBEsol relaxation in VASP, 26 runs (47 atoms): 98 to 5,968 s each on 32 vCPUs (AMD EPYC, Intel Xeon).", "PBEsol forces on displaced atoms in VASP, 30 runs (47 atoms): 1,153 to 2,788 s each on 32 vCPUs (AMD EPYC, Intel Xeon).", "r²SCAN+rVV10 relaxation in VASP, 6 runs (47 atoms): 553 to 2,005 s each on 32 vCPUs (AMD EPYC).", "PBEsol permittivity and Born charges by perturbation theory in VASP, 3 runs (47 atoms): 1,769 to 3,665 s each on 32 vCPUs (AMD EPYC, Intel Xeon).", "r²SCAN+rVV10 forces on displaced atoms in VASP, 17 runs (47 atoms): 940 to 1,860 s each on 32 vCPUs (AMD EPYC, Intel Xeon).", "r²SCAN+rVV10 relaxation under constant forces in VASP, 7 runs (47 atoms): 2,276 to 3,340 s each on 32 vCPUs (AMD EPYC).", "r²SCAN+rVV10 levels on a fine mesh in VASP (47 atoms): 1,183 s on 32 vCPUs (Intel Xeon).", "PBEsol relaxation under constant forces in VASP, 5 runs (47 atoms): 661 to 1,315 s each on 32 vCPUs (AMD EPYC).", "PBEsol levels on a fine mesh in VASP, 5 runs (47 atoms): 495 to 1,523 s each on 32 vCPUs (AMD EPYC, Intel Xeon).", "LDA relaxation in VASP, 4 runs (47 atoms): 246 to 725 s each on 32 vCPUs (AMD EPYC, Intel Xeon).", "LDA forces on displaced atoms in VASP, 11 runs (47 atoms): 156 to 2,035 s each on 32 vCPUs (AMD EPYC, Intel Xeon).", "LDA permittivity and Born charges by perturbation theory in VASP (47 atoms): 3,137 s on 32 vCPUs (AMD EPYC).", "LDA relaxation under constant forces in VASP, 4 runs (47 atoms): 547 to 1,373 s each on 32 vCPUs (AMD EPYC, Intel Xeon).", "LDA levels on a fine mesh in VASP (47 atoms): 1,068 s on 32 vCPUs (AMD EPYC).", "HSE06 single point in VASP, 4 runs (47 atoms): 912 to 2,026 s each on 32 vCPUs (AMD EPYC, Intel Xeon).", "dielectric-dependent hybrid single point in VASP (47 atoms): 1,817 s on 32 vCPUs (AMD EPYC)."]}